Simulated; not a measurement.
{"material": "amorphous C₆₃Si₂₁N₁₆ at 2.196 g/cm³", "nominal_atomic_percent": {"C": 63.0, "N": 16.0, "Si": 21.0}, "how_its_cells_were_made": "Learned potentials (NEPs) cooled 6 melts of about 100 atoms (starting temperature 3800 to 4400 K) at 33 to 150 K/ps, at the stated density. Of several coolings of each, the amorphous one of lowest energy was annealed by the learned potential PET-MAD. The amorphous ones were 4 from NEP89. VASP, in r²SCAN+rVV10 without spin, then relaxed each glass's atoms at 0 K. Springs hindered gas molecules from forming while it was hot. The density is an input. So fast a quench leaves far more dangling bonds than a real film has, and the composition may really crystallise or unmix.", "cell": "Number 4 of 4. One cell's values scatter about the glass's.", "atoms_in_the_cell": {"C": 63, "N": 16, "Si": 21}, "structure": {"method": "A learned potential's quench, last relaxed in r²SCAN+rVV10 by our DFT code.", "cubic_cell_side_angstrom": 10.59, "positions_angstrom": {"C": [[1.34, 1.09, 7.31], [9.83, 7.92, 9.71], [2.68, 2.71, 3.71], [5.03, 8.79, 8.88], [5.78, 4.05, 7.5], [3.19, 10.4, 8.32], [0.93, 9.38, 8.28], [5.02, 6.43, 4.19], [4.6, 10.06, 8.3], [4.03, 7.99, 9.48], [0.71, 10.35, 7.22], [9.59, 8.09, 7.32], [9.22, 6.52, 5.02], [2.64, 4.0, 9.36], [6.98, 0.29, 7.36], [2.74, 8.56, 9.84], [6.74, 3.41, 1.87], [5.47, 3.95, 2.2], [1.12, 8.87, 3.36], [4.34, 3.35, 1.52], [3.71, 3.41, 8.57], [6.54, 8.45, 9.07], [10.43, 8.38, 8.42], [7.07, 7.36, 8.12], [8.31, 7.3, 7.27], [2.66, 1.09, 7.82], [2.81, 4.28, 3.71], [7.44, 5.27, 6.09], [2.23, 9.51, 8.89], [4.8, 4.36, 8.45], [0.48, 7.76, 3.76], [5.58, 7.49, 4.45], [5.47, 0.42, 7.61], [10.11, 7.65, 4.93], [3.79, 1.84, 3.68], [10.14, 5.64, 2.9], [2.9, 4.63, 10.58], [1.86, 6.16, 2.11], [2.12, 8.18, 0.47], [2.35, 6.84, 0.92], [0.67, 6.49, 2.96], [5.14, 1.83, 4.07], [6.02, 2.72, 7.01], [10.12, 8.53, 6.03], [6.75, 9.54, 5.23], [8.97, 8.88, 10.21], [8.32, 6.39, 6.13], [10.57, 9.92, 6.09], [6.55, 5.18, 7.18], [5.96, 8.83, 4.44], [3.7, 2.16, 7.89], [5.01, 1.73, 7.46], [8.08, 3.64, 2.58], [7.35, 4.33, 4.98], [2.55, 4.92, 2.36], [4.98, 5.77, 8.84], [8.14, 4.54, 3.85], [6.2, 6.23, 8.05], [3.18, 4.2, 1.32], [3.05, 6.04, 10.54], [7.5, 10.34, 5.98], [4.09, 6.55, 9.66], [9.13, 5.61, 3.93]], "N": [[10.56, 1.96, 10.16], [9.19, 1.89, 6.58], [0.35, 3.0, 2.18], [8.42, 2.53, 9.09], [2.18, 5.36, 6.63], [8.94, 10.14, 9.57], [9.87, 1.34, 4.02], [0.64, 3.37, 5.27], [6.91, 0.81, 10.3], [4.44, 2.07, 1.0], [9.74, 4.73, 0.02], [0.12, 3.86, 7.98], [3.81, 9.86, 2.16], [1.73, 0.59, 1.59], [9.23, 1.02, 1.41], [6.35, 8.48, 1.56]], "Si": [[9.91, 3.35, 9.44], [8.61, 1.67, 2.87], [1.62, 4.71, 8.04], [0.71, 2.43, 3.79], [0.34, 1.57, 1.17], [5.87, 3.17, 5.15], [7.78, 2.01, 7.57], [9.14, 6.39, 10.55], [6.42, 0.89, 3.11], [6.2, 1.73, 0.95], [7.26, 10.19, 9.08], [7.3, 8.07, 0.31], [5.46, 9.41, 2.59], [9.77, 4.22, 1.75], [3.4, 0.95, 2.04], [8.83, 1.17, 10.29], [2.06, 9.43, 1.92], [4.71, 4.72, 3.83], [0.17, 2.58, 6.77], [9.29, 0.53, 5.49], [1.78, 4.65, 5.22]]}}, "density": {"method": "It's an input.", "g_per_cm3": 2.2}, "pressure": {"method": "The static pressure at that density, in r²SCAN+rVV10 by our DFT code.", "known_error": "It was within 1.5 GPa of VASP's in 19 films. It depends on the quench, and isn't a prediction of a deposited film's stress.", "gpa": -6.6}, "thermal_conductivity": {"method": "Calculated by the harmonic theory of Allen and Feldman, in r²SCAN+rVV10 without spin, by our plane-wave PAW DFT code. That relaxed the cell's atoms again at its volume, to 0.003 eV/Å, and found its force constants by perturbation theory, at 500 eV and the k-point (¼, ¼, ¼). They were interpolated to 4×4×4 wavevectors. The long-ranged forces of the Born charges are left out in this cell, where the filled and empty levels at that k-point, which may be a defect's, lie within 0.5 eV, and the levels there are smeared by 0.05 eV. A mode's diffusivity sums its couplings to the others by the heat flux, and we gave that sum's delta function a Gaussian's standard deviation of 2.1 meV, which is four spacings of the lower half of the modes. The modes have Bose–Einstein statistics, and the structure is frozen at every temperature. Anharmonicity, the long free paths of sound waves, any electrons' heat and a film's interfaces are left out.", "known_error": "It failed its check, and can read far too low. For 17 films of silicon nitride, silicon and carbon at room temperature, it gave a median 0.7 of the measured value, and 0.4 to 1.0 for eight in ten. It told them apart no better than one constant does. Hydrogenated silicon came out at a third of the measured value, and a bulk diamond-like carbon at under a tenth. Three carbon films read 0.8 to 1.5 at room temperature, and 0.4 to 0.9 at 100 K.", "cautions": ["Some of these results are doubtful; see the notes after them."], "at_300_k_w_per_m_k": 1.24, "along_x_y_and_z_at_300_k_w_per_m_k": [1.34, 1.32, 1.06], "by_temperature_w_per_m_k": {"100 K": 0.412, "150 K": 0.682, "200 K": 0.91, "250 K": 1.1, "300 K": 1.24, "400 K": 1.45, "500 K": 1.58, "600 K": 1.67}, "notes_on_the_results": {"cautions": ["In this cell, halving or doubling the Gaussian changes the value at 100 K by 12%."]}}, "notes_on_the_results": {"remarks": ["2 of the 6 melts ended with crystallites or stacked layers, and are left out."]}, "run_times": ["r²SCAN+rVV10 relaxation, perturbation theory and Allen–Feldman sums in our DFT code (100 atoms): 441 s on 16 vCPUs (AMD EPYC)."]}